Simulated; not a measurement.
{"formula": "La2FeCrO6", "space_group": "P2_1/c", "property": "infrared spectrum", "method": {"name": "r²SCAN+U (U = 2.5 eV on Fe and 1 eV on Cr), from the harmonic vibrations at Γ and the Born charges, with those charges from Berry phases, and with the electronic permittivity in HSE06", "program": "dft", "known_error": "In our tests of r²SCAN on 200 measured infrared and Raman lines of 41 crystals, half of the frequencies were within 1.6% and nine in ten within 7%, soft ones worst, but no intensity was compared with a measurement; none of those tests was on a magnet."}, "notes": ["In our tests HSE06's electronic permittivity was 5% below the measured one in MnO, and 7 to 25% below PBEsol+U's in four oxides.", "By symmetry, the optical modes are 12Ag + 12Bg, seen in Raman spectra alone; and 17Au + 16Bu, seen in infrared spectra alone.", "Only a few kinds of bond are examined in naming a mode's motion, so it may also stretch others.", "The lines are at their harmonic, transverse frequencies. Stability away from Γ wasn't calculated. Intensities are areas, averaged over directions and for a mole of the formula as it's written. A relative one has the largest as 100, and is null where symmetry forbids the line. Brackets give the direction of the field that is absorbed. Only the main shares of the kinetic energy are given.", "The remaining notes are on the crystal's structure and ground state.", "In our tests on oxides, the gap in r²SCAN with a U missed measured ones by 0.5 eV on average, and was about as often too wide as too narrow.", "r²SCAN+U can choose the wrong magnetic order, or give one to a crystal that really has none."], "caution": "Some of these results are doubtful; see the notes after them.", "values": {"infrared_active_lines": 33, "strongest_line_cm-1": 382, "its_intensity_km_per_mol": 1140, "total_intensity_km_per_mol": 10628, "highest_polar_longitudinal_frequency_cm-1": 678, "lines": [{"frequency_cm-1": 82, "symmetry": "Ag", "relative_intensity": null, "raman_active": true, "kinetic_energy": "La 86%"}, {"frequency_cm-1": 85, "symmetry": "Au (∥ b)", "relative_intensity": 0, "raman_active": false, "kinetic_energy": "La 94%"}, {"frequency_cm-1": 103, "symmetry": "Bg", "relative_intensity": null, "raman_active": true, "kinetic_energy": "La 97%"}, {"frequency_cm-1": 113, "symmetry": "Bu (⊥ b)", "relative_intensity": 1, "raman_active": false, "kinetic_energy": "La 85%"}, {"frequency_cm-1": 118, "symmetry": "Au (∥ b)", "relative_intensity": 4, "raman_active": false, "kinetic_energy": "La 80%"}, {"frequency_cm-1": 130, "symmetry": "Ag", "relative_intensity": null, "raman_active": true, "kinetic_energy": "La 65%, O 35%"}, {"frequency_cm-1": 136, "symmetry": "Bg", "relative_intensity": null, "raman_active": true, "kinetic_energy": "O 79%, La 21%"}, {"frequency_cm-1": 139, "symmetry": "Ag", "relative_intensity": null, "raman_active": true, "kinetic_energy": "La 98%"}, {"frequency_cm-1": 140, "symmetry": "Bg", "relative_intensity": null, "raman_active": true, "kinetic_energy": "La 89%"}, {"frequency_cm-1": 158, "symmetry": "Au (∥ b)", "relative_intensity": 61, "raman_active": false, "kinetic_energy": "La 40%, O 32%, Fe 16%"}, {"frequency_cm-1": 162, "symmetry": "Bu (⊥ b)", "relative_intensity": 59, "raman_active": false, "kinetic_energy": "La 38%, O 38%"}, {"frequency_cm-1": 163, "symmetry": "Bg", "relative_intensity": null, "raman_active": true, "kinetic_energy": "O 93%"}, {"frequency_cm-1": 169, "symmetry": "Bu (⊥ b)", "relative_intensity": 57, "raman_active": false, "kinetic_energy": "La 39%, O 32%, Fe 15%"}, {"frequency_cm-1": 177, "symmetry": "Bg", "relative_intensity": null, "raman_active": true, "kinetic_energy": "La 73%, O 27%"}, {"frequency_cm-1": 179, "symmetry": "Au (∥ b)", "relative_intensity": 1, "raman_active": false, "kinetic_energy": "O 38%, Cr 29%, Fe 25%"}, {"frequency_cm-1": 181, "symmetry": "Ag", "relative_intensity": null, "raman_active": true, "kinetic_energy": "O 52%, La 48%"}, {"frequency_cm-1": 182, "symmetry": "Bu (⊥ b)", "relative_intensity": 0, "raman_active": false, "kinetic_energy": "Fe 33%, O 33%, Cr 31%"}, {"frequency_cm-1": 223, "symmetry": "Au (∥ b)", "relative_intensity": 4, "raman_active": false, "kinetic_energy": "Fe 78%"}, {"frequency_cm-1": 248, "symmetry": "Bu (⊥ b)", "relative_intensity": 10, "raman_active": false, "kinetic_energy": "O 61%, Fe 23%"}, {"frequency_cm-1": 253, "symmetry": "Au (∥ b)", "relative_intensity": 0, "raman_active": false, "kinetic_energy": "O 69%, Cr 30%"}, {"frequency_cm-1": 266, "symmetry": "Ag", "relative_intensity": null, "raman_active": true, "kinetic_energy": "O 100%"}, {"frequency_cm-1": 269, "symmetry": "Au (∥ b)", "relative_intensity": 27, "raman_active": false, "kinetic_energy": "O 62%, Fe 32%"}, {"frequency_cm-1": 273, "symmetry": "Au (∥ b)", "relative_intensity": 31, "raman_active": false, "kinetic_energy": "O 47%, Fe 29%, Cr 22%"}, {"frequency_cm-1": 276, "symmetry": "Bu (⊥ b)", "relative_intensity": 87, "raman_active": false, "kinetic_energy": "Fe 56%, O 43%"}, {"frequency_cm-1": 284, "symmetry": "Bu (⊥ b)", "relative_intensity": 89, "raman_active": false, "kinetic_energy": "Fe 66%, O 30%"}, {"frequency_cm-1": 296, "symmetry": "Au (∥ b)", "relative_intensity": 49, "raman_active": false, "kinetic_energy": "O 45%, Fe 38%, Cr 16%"}, {"frequency_cm-1": 297, "symmetry": "Ag", "relative_intensity": null, "raman_active": true, "kinetic_energy": "O 98%"}, {"frequency_cm-1": 308, "symmetry": "Au (∥ b)", "relative_intensity": 2, "raman_active": false, "kinetic_energy": "O 46%, Fe 26%, Cr 16%"}, {"frequency_cm-1": 309, "symmetry": "Ag", "relative_intensity": null, "raman_active": true, "kinetic_energy": "O 99%"}, {"frequency_cm-1": 311, "symmetry": "Bu (⊥ b)", "relative_intensity": 17, "raman_active": false, "kinetic_energy": "O 63%, Fe 26%"}, {"frequency_cm-1": 322, "symmetry": "Bu (⊥ b)", "relative_intensity": 14, "raman_active": false, "kinetic_energy": "O 69%, Fe 16%"}, {"frequency_cm-1": 325, "symmetry": "Bg", "relative_intensity": null, "raman_active": true, "kinetic_energy": "O 95%"}, {"frequency_cm-1": 342, "symmetry": "Au (∥ b)", "relative_intensity": 1, "raman_active": false, "kinetic_energy": "O 82%"}, {"frequency_cm-1": 355, "symmetry": "Bg", "relative_intensity": null, "raman_active": true, "kinetic_energy": "O 95%"}, {"frequency_cm-1": 362, "symmetry": "Au (∥ b)", "relative_intensity": 42, "raman_active": false, "kinetic_energy": "Cr 68%, O 26%"}, {"frequency_cm-1": 367, "symmetry": "Bu (⊥ b)", "relative_intensity": 32, "raman_active": false, "kinetic_energy": "Cr 55%, O 34%"}, {"frequency_cm-1": 376, "symmetry": "Bu (⊥ b)", "relative_intensity": 46, "raman_active": false, "kinetic_energy": "O 50%, Cr 47%"}, {"frequency_cm-1": 382, "symmetry": "Bu (⊥ b)", "relative_intensity": 100, "raman_active": false, "kinetic_energy": "Cr 53%, O 45%"}, {"frequency_cm-1": 401, "symmetry": "Bg", "relative_intensity": null, "raman_active": true, "kinetic_energy": "O 99%"}, {"frequency_cm-1": 413, "symmetry": "Ag", "relative_intensity": null, "raman_active": true, "kinetic_energy": "O 100%"}, {"frequency_cm-1": 415, "symmetry": "Au (∥ b)", "relative_intensity": 5, "raman_active": false, "kinetic_energy": "O 61%, Cr 28%"}, {"frequency_cm-1": 419, "symmetry": "Bu (⊥ b)", "relative_intensity": 0, "raman_active": false, "kinetic_energy": "O 84%"}, {"frequency_cm-1": 422, "symmetry": "Ag", "relative_intensity": null, "raman_active": true, "kinetic_energy": "O 100%"}, {"frequency_cm-1": 483, "symmetry": "Au (∥ b)", "relative_intensity": 4, "raman_active": false, "kinetic_energy": "O 89%", "motion": "stretches Fe–O"}, {"frequency_cm-1": 485, "symmetry": "Bg", "relative_intensity": null, "raman_active": true, "kinetic_energy": "O 100%"}, {"frequency_cm-1": 510, "symmetry": "Ag", "relative_intensity": null, "raman_active": true, "kinetic_energy": "O 100%", "motion": "stretches Cr–O and Fe–O"}, {"frequency_cm-1": 514, "symmetry": "Ag", "relative_intensity": null, "raman_active": true, "kinetic_energy": "O 100%", "motion": "stretches Cr–O and Fe–O"}, {"frequency_cm-1": 515, "symmetry": "Bg", "relative_intensity": null, "raman_active": true, "kinetic_energy": "O 100%", "motion": "stretches Cr–O and Fe–O"}, {"frequency_cm-1": 518, "symmetry": "Bu (⊥ b)", "relative_intensity": 2, "raman_active": false, "kinetic_energy": "O 90%", "motion": "stretches Cr–O and Fe–O"}, {"frequency_cm-1": 525, "symmetry": "Au (∥ b)", "relative_intensity": 70, "raman_active": false, "kinetic_energy": "O 91%", "motion": "stretches Cr–O and Fe–O"}, {"frequency_cm-1": 533, "symmetry": "Au (∥ b)", "relative_intensity": 3, "raman_active": false, "kinetic_energy": "O 84%", "motion": "stretches Cr–O"}, {"frequency_cm-1": 533, "symmetry": "Bu (⊥ b)", "relative_intensity": 63, "raman_active": false, "kinetic_energy": "O 94%", "motion": "stretches Cr–O and Fe–O"}, {"frequency_cm-1": 539, "symmetry": "Au (∥ b)", "relative_intensity": 0, "raman_active": false, "kinetic_energy": "O 87%", "motion": "stretches Cr–O"}, {"frequency_cm-1": 551, "symmetry": "Bu (⊥ b)", "relative_intensity": 49, "raman_active": false, "kinetic_energy": "O 95%", "motion": "stretches Cr–O and Fe–O"}, {"frequency_cm-1": 631, "symmetry": "Bg", "relative_intensity": null, "raman_active": true, "kinetic_energy": "O 98%", "motion": "stretches Cr–O and Fe–O"}, {"frequency_cm-1": 672, "symmetry": "Bg", "relative_intensity": null, "raman_active": true, "kinetic_energy": "O 100%", "motion": "stretches Fe–O and Cr–O"}, {"frequency_cm-1": 694, "symmetry": "Ag", "relative_intensity": null, "raman_active": true, "kinetic_energy": "O 100%", "motion": "stretches Fe–O and Cr–O"}]}, "structure": {"cell": {"a": 5.539, "b": 5.546, "c": 9.59, "beta": 125.31}, "sites": [["La", "4e", 0.2438, 0.0298, 0.7501], ["Fe", "2a", 0, 0, 0], ["Cr", "2d", 0.5, 0, 0.5], ["O", "4e", 0.1805, 0.2153, 0.4605], ["O", "4e", 0.2454, 0.7194, 0.4605], ["O", "4e", 0.3262, 0.0137, 0.2522]], "relaxed_in": "r²SCAN+U (U = 2.5 eV on Fe and 1 eV on Cr)", "starting_structure": "a calculated one from the Materials Project"}, "ground_state": {"method": "r²SCAN+U", "program": "dft", "energy_above_hull_meV_per_atom": 9, "magnetic_order": "ferrimagnetic"}, "notes_on_the_results": {"notes": ["The second strongest line, at 284 cm⁻¹, is 89% as strong as the strongest, so a small error could make them change places.", "The Born charges, as means over directions and each element's atoms, are 4.30 for La, 4.31 for Fe, 3.21 for Cr and −2.69 for O. A line's dipole needn't follow from the mean Born charges, since their principal values run from −3.50 to −2.06 for O."]}, "run_times": {"this_property": ["r²SCAN+U finite-difference Γ-point phonons with their ground state (20 atoms, 72 k-points, spin-polarised): 16 min on 16 vCPUs (Intel Xeon).", "r²SCAN+U single point with Berry-phase polarisation, 31 runs (20 atoms, 144 k-points, spin-polarised): 29 s to 2.1 min each on 16 vCPUs, summing to 31 min.", "HSE06 single point (20 atoms, 24 k-points, spin-polarised): 58 s on 16 vCPUs (Intel Xeon).", "HSE06 DFPT permittivity and Born charges with their ground state (20 atoms, 24 k-points, further k-points of its own for the field's response, spin-polarised): 5.7 min on 32 vCPUs (Intel Xeon).", "Together these used 16 vCPU-hours."]}}